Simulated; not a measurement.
{"formula": "MnV2O6", "space_group": "P-31m", "property": "refractive index and optical absorption", "method": {"name": "r²SCAN+U by independent particles, moved to HSE06's gap, without excitons, local fields, phonons or spin–orbit coupling", "program": "dft", "known_error": "We have no test on magnets, and in our tests on 54 other crystals with direct gaps over 1.2 eV, it missed the refractive index measured below the gap by 3% on average."}, "notes": ["In a magnet one shift for all transitions is crude, and those within an ion's own shell, which colour many such crystals, are missing.", "The onsets share the error of HSE06's gap. In our tests on 44 magnetic insulators of 3d metals, HSE06 missed the measured gap, mostly an edge of absorption, by 0.7 eV on average, and was usually too wide.", "The remaining notes are on the crystal's structure and ground state.", "In our tests on oxides of divalent Mn or Ni, the gap in r²SCAN with a U was mostly too narrow, by up to 1.8 eV.", "r²SCAN+U can choose the wrong magnetic order, or give one to a crystal that really has none."], "caution": "The crystal's structure or ground state is in some doubt; see the notes after the results.", "values": {"refractive_index_at_long_wavelengths": 3.16, "electronic_permittivity": 10.0, "refractive_index_at_589_nm": 4.49, "refractive_index_at_589_nm_by_polarisation": {"across c": 4.47, "along c": 4.53}, "birefringence_at_long_wavelengths": 0.18, "birefringence_at_589_nm": 0.061, "abbe_number": null, "onset_of_direct_absorption_at_1_per_μm_eV": 1.69, "onset_above_band_gap_eV": 0.03, "onset_of_direct_absorption_at_10_per_μm_eV": 1.82, "direct_absorption_at_589_nm_per_μm": 53, "efficiency_of_an_ideal_solar_cell_0.5_μm_thick_by_direct_absorption_percent": 28.6}, "structure": {"cell": {"a": 4.855, "c": 4.514}, "sites": [["Mn", "1a", 0, 0, 0], ["V", "2d", "1/3", "2/3", 0.5], ["O", "6k", 0.358, 0, 0.2726]], "relaxed_in": "r²SCAN+U (U = 1.7 eV on Mn and 1 eV on V)", "starting_structure": "a calculated one from the Open Quantum Materials Database"}, "ground_state": {"method": "r²SCAN+U", "program": "dft", "energy_above_hull_meV_per_atom": 75, "magnetic_order": "antiferromagnetic"}, "notes_on_the_results": {"notes": ["Every transition is moved up by 0.63 eV, which makes the least direct gap 1.69 eV, as in HSE06. The band gap in HSE06 is 1.66 eV, and without phonons nothing is absorbed between the two.", "The transition across r²SCAN+U's least direct gap is weak: its Kane energy 2|p|²/m is 0.14 eV, as a mean over polarisations (0.05 across c and 0.34 along c). The first transition at that point whose mean Kane energy is 1 eV or more lies 2.38 eV higher.", "Some polarisation reaches 1 per μm at 1.69 eV, and at 1.78 eV all of them do, a spread of 0.09 eV. By axis, it is first reached at 1.78 eV across c and 1.69 eV along c.", "Up to 9 eV, the mean ε₂, smoothed by 0.1 eV, has peaks of 19 at 2.1 eV, 9.2 at 3.5 eV, 7.2 at 4.4 eV and 7.4 at 7.9 eV.", "Light of 589 nm lies above the direct gap, so the index there is the real part of a complex one, which we haven't tested and which can change fast with the wavelength. The mean index doesn't rise from 656 nm to 486, where it is 4.76 and 1.96, so it has no Abbe number.", "Sunlight (AM1.5G) offers 23.7 mA/cm² above the band gap of 1.66 eV, of which a film 500 nm thick on a mirror, with no reflection at its front, absorbs 22.9. With only the radiative loss of a perfect absorber with that gap, a film's efficiency would be 28.6%.", "The remaining notes are on the crystal's structure and ground state.", "The crystal lies 75 meV per atom above another structure of this formula, a measured one (COD 2002874) in space group C2/m."]}, "run_times": {"this_property": ["HSE06 single point with band energies (18 atoms, 48 k-points, bands at 6 k-points, spin-polarised): 33 s on 16 vCPUs (AMD EPYC).", "r²SCAN+U single point with independent-particle optics (18 atoms, 256 k-points, 152 bands, k·p interpolation between the k-points, spin-polarised): 73 s on 16 vCPUs (Intel Xeon).", "r²SCAN+U single point with independent-particle optics (18 atoms, 256 k-points, 1 k-point for the optics, 53 empty bands, spin-polarised): 19 s on 16 vCPUs (Intel Xeon).", "Together these used 33 vCPU-minutes."]}}